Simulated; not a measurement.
{"formula": "La3ZnN", "space_group": "P4/mbm", "property": "orbital make-up of the electronic states", "method": {"name": "r²SCAN+rVV10, with Löwdin's projections of the states", "program": "our DFT code", "known_error": "In our tests on 61 crystals, our DFT code and VASP agreed within 0.05 eV on a centre and 1 point on a share nine times in ten, but another choice of orbitals often changes a share by 10 to 60% of itself, and typically moves a centre by 0.1 eV, or by 0.3 for an early metal's d and 0.7 for a metal's p."}, "notes": ["Our DFT code projects the states on free atoms' orbitals, made orthogonal by Löwdin's method, and our own script averages over energy, so counts and shares are approximate.", "A shell's centre is the mean energy of the middle 80% of its filled states, over all its element's atoms, and its marks are the means around their 10% and 90% points. Its count includes its share of the bonds, so a formally empty shell has one too.", "What a shell has below the lowest energy that is counted, as in the 2s bands of N, O and F, is left out, so its count can be short.", "In our tests against measurement (in arXiv:1505.05245 and arXiv:2007.11150), r²SCAN put the d states of Zn and Cd 1.6 to 3.2 eV too high.", "Energies are from the Fermi level, and states are counted down to −12 eV, or −17 for Zn 3d. A shell may have gaps between its marks, so its centre is a mean and needn't be a level. Weight in a distant band can pull a mark far out, and the centre too.", "Densities of states are of both spins, and are converged to about 5%, except beside narrow peaks and in dips. Those at the Fermi level are averaged over about 0.1 eV, so beside a steep edge they take in its tail.", "The rest of the states lies in shells that aren't named, such as most elements' outer s, or in no orbital, as between the atoms. Most metals' empty p shells aren't projected on, so their neighbours' counts and shares take in part of that weight.", "The d shell of La is wide enough to take in part of the neighbours' states, so its weight in the filled states and at the Fermi level can be too high.", "The f shell of La is empty in the free atom, so its count is mixed in from other states, and its weight in the filled states and at the Fermi level depends much on the projection."], "caution": "The crystal's structure or ground state is in some doubt; see the notes after the results.", "structure": {"cell": {"a": 7.033, "c": 5.166}, "sites": [["La", "2a", 0, 0, 0], ["La", "4h", 0.1983, 0.6983, 0.5], ["Zn", "2d", 0, 0.5, 0], ["N", "2b", 0, 0, 0.5]], "relaxed_in": "r²SCAN+rVV10", "starting_structure": "a calculated one from the Alexandria database"}, "values": {"filled_shells": {"La 5d": {"electrons_per_atom": 2.1, "centre_eV": -1.51, "lower_mark_eV": -4.0, "upper_mark_eV": -0.2}, "La 4f": {"electrons_per_atom": 0.2, "centre_eV": -1.83, "lower_mark_eV": -3.7, "upper_mark_eV": -0.2}, "Zn 3d": {"electrons_per_atom": 9.9, "centre_eV": -6.77, "lower_mark_eV": -6.8, "upper_mark_eV": -6.7}, "N 2p": {"electrons_per_atom": 3.9, "centre_eV": -3.0, "lower_mark_eV": -4.0, "upper_mark_eV": -2.0}}, "states_at_the_fermi_level_per_eV_per_atom": 0.81, "mean_states_per_eV_per_atom_in_ranges_from_the_fermi_level": {"−1.5 to 0 eV": 0.76, "−0.3 to 0 eV": 0.79, "0 to 0.3 eV": 0.68, "0 to 1.5 eV": 0.84}, "shares_at_the_fermi_level_percent": {"La 5d": 76, "La 4f": 6, "N 2p": 1, "the rest": 16}, "states_at_the_fermi_level_per_eV_per_atom_of_its_element": {"La 5d": 1.03, "La 4f": 0.082, "Zn 3d": 0.017, "N 2p": 0.047}}, "ground_state": {"method": "r²SCAN+rVV10", "program": "our DFT code", "energy_above_hull_meV_per_atom": 38, "magnetic_order": "none"}, "notes_on_the_results": {"notes": ["Within 1.5 eV of the Fermi level the density of states, per eV and atom and averaged over about 0.1 eV, is highest (1.05) at the upper end of that range. Within 1.5 eV of the Fermi level it is lowest (0.39) at the lower end of that range.", "The remaining notes are on the crystal's structure and ground state.", "The crystal lies 38 meV per atom above another structure of this formula, one from OQMD in space group Pnma."]}, "run_times": {"this_property": ["Our DFT code, r²SCAN+rVV10 single point with density of states (10 atoms, 175 k-points, 1,300-point k-mesh for the density of states): 45 s on 16 vCPUs (Intel Xeon)."]}}